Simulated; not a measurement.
{"formula": "ZrCoSb", "space_group": "F-43m", "property": "the elastic constants, and the bulk, shear and Young's moduli", "method": {"name": "small strains, starting from the crystal as relaxed in BEEF-vdW", "program": "VASP 6.6.1", "run_in": "BEEF-vdW", "as_run": ["VASP strained the relaxed crystal, in BEEF-vdW."], "in_general": "The cell is strained slightly along each independent direction, its atoms are relaxed, and the elastic constants are read from the stresses, in the ground state's own method and magnetic order. The moduli are Hill's means for a dense polycrystal at 0 K. They say how a perfect crystal gives at first, and nothing of when it yields or breaks. Our DFT code, VASP or ABINIT gives the forces and stresses, and our own scripts fit the constants to them. Outside our DFT code they also relax the atoms, and they correct VASP's stress for its cutoff."}, "notes": ["VASP strained the relaxed crystal, in BEEF-vdW."], "values": {"bulk_modulus_in_GPa": 132, "shear_modulus_in_GPa": 77, "Young's_modulus_in_GPa": 192}, "structure": {"cell": {"a": 6.115}, "sites": [["Zr", "4a", 0, 0, 0], ["Co", "4c", 0.25, 0.25, 0.25], ["Sb", "4b", 0.5, 0.5, 0.5]], "relaxed_in": "BEEF-vdW", "starting_structure": "a calculated one from the Open Quantum Materials Database"}, "notes_on_the_results": {"notes": ["Elastic constants in GPa (atoms relaxed under strains of about 1%): C₁₁ = 259, C₁₂ = 68.1, C₄₄ = 66.1.", "A polycrystal, by Hill's mean: bulk modulus 132 GPa, shear modulus 76.6 GPa, Young's modulus 192 GPa, Poisson's ratio 0.26."]}, "run_times": {"this_calculation": ["The learned potential PET-OMat, finite-difference Hessian to precondition DFT's relaxation, 2 runs (3 atoms): 7 to 8 s each on 4 vCPUs (Intel Xeon).", "VASP, BEEF-vdW relaxation in a fixed cell for the elastic constants, 2 runs (3 atoms, 7×7×7 k-mesh, 2 steps): 62 to 64 s each on 16 vCPUs.", "Together these used 35 vCPU-minutes."]}}